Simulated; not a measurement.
{"formula": "Ag2ScZr2S6", "space_group": "P-31m", "property": "plasma frequency and Fermi velocity", "method": {"name": "r²SCAN", "program": "The DFT code and BoltzTraP2 26.3.1", "known_error": "In our tests on 28 metals, its plasma frequencies missed the measured ones by 13% in the median and were mostly too high, most of all in the magnets Fe and FeSn, at 1.7 and 2.6 times the measured."}, "notes": ["BoltzTraP2 interpolated the bands from 136 irreducible k-points. The sums over the Fermi surface are at 300 K, without spin–orbit coupling. The plasma frequency is Drude's, unscreened. All electrons are taken to have one mean free path λ, which isn't calculated. Correlations that make electrons heavier are left out."], "values": {"plasma_frequency_eV": 2.38, "rms_fermi_velocity_1e5_m_per_s": 3.52, "resistivity_times_mean_free_path_1e-16_ohm_m2": 32.7, "lowest_plasma_frequency_eV": 1.7, "highest_plasma_frequency_eV": 2.66, "resistivity_times_mean_free_path_along_best_axis_1e-16_ohm_m2": 27.2, "resistivity_times_mean_free_path_along_worst_axis_1e-16_ohm_m2": 54.6}, "structure": {"cell": {"a": 6.363, "c": 6.481}, "sites": [["Ag", "2c", "1/3", "2/3", 0], ["Sc", "1b", 0, 0, 0.5], ["Zr", "2d", "1/3", "2/3", 0.5], ["S", "6k", 0.3317, 0, 0.2707]], "relaxed_in": "r²SCAN", "starting_structure": "a calculated one from the Alexandria database"}, "ground_state": {"method": "r²SCAN", "program": "dft", "energy_above_hull_meV_per_atom": 78, "magnetic_order": "none"}, "notes_on_the_results": {"notes": ["The plasma frequency is 2.66 eV in the ab plane and 1.70 along c, with a root mean square of 2.38. On their own k-mesh, these sums have 0.36 states per eV and atom at the Fermi level.", "The resistivity times λ is 27.2 × 10⁻¹⁶ Ω m² in the ab plane and 54.6 along c, with a harmonic mean of 32.7.", "The remaining notes are on the crystal's structure and ground state.", "The ground state's Fermi level lies about 0.5 eV above a gap of about 1.0 eV, with 1 electron between them for every 11 atoms."]}, "run_times": {"this_property": ["r²SCAN single point with band energies (11 atoms, 6×6×6 k-mesh, bands at 55 k-points): 18 s on 4 vCPUs (Intel Xeon).", "r²SCAN single point with band energies, 2 runs (11 atoms, 6×6×6 k-mesh): 9 s (bands at 136 k-points) and 18 s (bands at 320 k-points) on 16 vCPUs (AMD EPYC).", "BoltzTraP2, band interpolation and Boltzmann transport, 2 runs (11 atoms, 3 bands): 3 s (55 irreducible k-points) and 3 s (136 irreducible k-points) on 4 vCPUs (AMD EPYC).", "Together these used 8.8 vCPU-minutes."]}}